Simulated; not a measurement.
{"formula": "CuAlSeS", "space_group": "I2_12_12_1", "property": "pair of antisites", "of": {"defect": "Al and Cu on each other's sites", "charge": 0}, "method": {"name": "r²SCAN supercell, relaxed in a fixed cell", "program": "dft", "known_error": "It wasn't checked against measurement; in our tests larger cells changed it by up to 0.52 eV, and may change it by more where the two atoms aren't neighbours or leave their sites."}, "notes": ["Two nearby atoms of unlike elements, from among Al and Cu, were exchanged in a supercell of 64 atoms that repeats every 10.9 Å, and all atoms were relaxed in the fixed cell.", "Only the neutral defect was calculated, though in a crystal with a gap a charged one may cost less.", "The remaining notes are on the crystal's structure and ground state.", "r²SCAN puts Cu's and Ag's filled d levels too high, so such a compound's gap is typically 0.6 to 1.1 eV too narrow, and can close."], "values": {"energy_to_exchange_two_nearby_atoms_eV": 1.33}, "structure": {"cell": {"a": 5.447, "b": 5.436, "c": 10.765}, "sites": [["Cu", "4c", 0, 0.25, 0.1395], ["Al", "4c", 0, 0.25, 0.6297], ["Se", "4b", 0.25, 0.4978, 0], ["S", "4a", 0.2614, 0, 0.25]], "relaxed_in": "r²SCAN", "starting_structure": "a calculated one from the Materials Project"}, "ground_state": {"method": "r²SCAN", "program": "dft", "energy_above_hull_meV_per_atom": 9, "magnetic_order": "none"}, "notes_on_the_results": {"notes": ["The cheapest pair is Al–Cu (3.69 Å), whose exchange takes 1.33 eV.", "The mean distance to the atoms that were nearest to each site goes from 2.33 to 2.34 Å with Cu on Al's site (2 Se and 2 S) and from 2.37 to 2.35 Å with Al on Cu's site (2 Se and 2 S, which end at 2.24 to 2.43 Å).", "The crystal's gap in r²SCAN is 1.82 eV, and the swap leaves 2.0 electrons in it, about 0.4 eV above the valence band. Further filled levels lie up to about 0.2 eV above the valence band.", "A learned potential (PET-OMat) gave DFT its first guesses, and found no other low minimum by pushing the atoms around this pair, leaving aside any in which it goes back. Also relaxed: Al–Cu (3.97 Å), 0.01 eV higher; Al–Cu (3.85 Å), 0.02 eV higher."]}, "run_times": {"this_property": ["The learned potential PET-OMat, relaxations of a supercell with an antisite pair (64 atoms, 3 defect positions): 31 s on 16 vCPUs (AMD EPYC).", "r²SCAN relaxation in a fixed cell (64 atoms, 4 k-points, 4 steps): 24 s on 16 vCPUs (AMD EPYC).", "r²SCAN relaxation in a fixed cell (64 atoms, 4 k-points, 4 steps): 4 s on one H100 GPU.", "r²SCAN relaxation in a fixed cell, 2 runs (64 atoms, 4 k-points): 40 s (4 steps) and 91 s (5 steps) on 4 vCPUs.", "r²SCAN single point, 5 runs (64 atoms): from 31 s (4 k-points, spin-polarised) to 84 s (3×3×3 k-mesh) on 16 vCPUs (AMD EPYC), summing to 4.9 min.", "r²SCAN single point, 6 runs: from 8 s (8 atoms, 32 k-points) to 1.9 min (64 atoms, 4 k-points, spin-polarised) on 4 vCPUs, summing to 7.4 min.", "Together these used 2.2 vCPU-hours and 4 s of an H100.", "Its runs, timed or not, include those on the perfect crystal."]}}